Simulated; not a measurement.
{"formula": "Ni2Sb3As", "space_group": "Pm", "property": "electric field gradients and quadrupole couplings", "method": {"name": "r²SCAN", "program": "our DFT code", "known_error": "In our tests on 74 crystals, 83 quadrupole couplings of various elements lay typically 10% from the measured ones, and within 25% four times in five, though small ones can be far off."}, "notes": ["The gradients are for atoms at rest. Vzz is the tensor's principal value of largest size. A coupling is the size of eQVzz/h, for the isotope's tabulated quadrupole moment Q (Stone, IAEA, INDC(NDS)-0833, 2021). A site's number counts its element's sites in the structure's order.", "Spin–orbit coupling is left out, which can move the gradients at and beside Sb. In our tests it moved some heavy elements' by next to nothing, and Bi's in Bi₂Se₃ by over half."], "caution": "Some of these results are doubtful; see the notes after them.", "structure": {"cell": {"a": 5.061, "b": 3.808, "c": 6.193, "beta": 91.3}, "sites": [["Ni", "1a", 0, 0, 0], ["Ni", "1b", 0.4735, 0.5, 0.4818], ["Sb", "1a", 0.2005, 0, 0.6338], ["Sb", "1a", 0.7571, 0, 0.3466], ["Sb", "1b", 0.6925, 0.5, 0.8636], ["As", "1b", 0.2665, 0.5, 0.129]], "relaxed_in": "r²SCAN", "starting_structure": "a calculated one from the Open Quantum Materials Database"}, "values": {"sites": {"Ni1": {"Vzz_1e21_V_per_m2": 0.53, "asymmetry": 0.45, "isotope": "61Ni", "quadrupole_coupling_size_MHz": 2.06, "highest_NQR_line_MHz": 1.07}, "Ni2": {"Vzz_1e21_V_per_m2": 1.08, "asymmetry": 0.9, "isotope": "61Ni", "quadrupole_coupling_size_MHz": 4.21, "highest_NQR_line_MHz": 2.37}, "Sb1": {"Vzz_1e21_V_per_m2": 11.0, "asymmetry": 0.45, "isotope": "121Sb", "quadrupole_coupling_size_MHz": 145, "highest_NQR_line_MHz": 41.8}, "Sb2": {"Vzz_1e21_V_per_m2": 12.2, "asymmetry": 0.41, "isotope": "121Sb", "quadrupole_coupling_size_MHz": 160, "highest_NQR_line_MHz": 46.4}, "Sb3": {"Vzz_1e21_V_per_m2": 9.25, "asymmetry": 0.02, "isotope": "121Sb", "quadrupole_coupling_size_MHz": 121, "highest_NQR_line_MHz": 36.4}, "As": {"Vzz_1e21_V_per_m2": 8.15, "asymmetry": 0.42, "Vzz_axis": "at 88° to its shortest bond (to Ni)", "isotope": "75As", "quadrupole_coupling_size_MHz": 61.3, "highest_NQR_line_MHz": 31.5}}}, "ground_state": {"method": "r²SCAN", "program": "our DFT code", "energy_above_hull_meV_per_atom": 21, "magnetic_order": "none"}, "notes_on_the_results": {"notes": ["By Löwdin's projections, As's p orbital along the axis of Vzz holds 1.09 electrons, and the two across it 1.25 each on average. These counts move charge from anions to cations, so they compare only between sites with like neighbours, and to about 0.03 electron. In our tests an imbalance of under 0.2 electron followed the gradient poorly.", "The gradient at Ni1 and Ni2 is less sure than the known error says. In our repeats of gradients over 0.3 × 10²¹ V/m² that passed our other checks, our DFT code's and VASP's sizes differed by over a quarter at 17 of 48 sites of Ni and 12 of 44 of Ir, against 4% of all others.", "At Ni1, Ni2, Sb1, Sb2 and Sb3, a coarser mesh of k-points may change the gradient by up to a quarter, or by 0.04 × 10²¹ V/m² where it is small.", "Where the asymmetry is near 1, Vzz's sign and axis say little."]}, "run_times": {"this_property": ["Our DFT code, r²SCAN single point with electric field gradients, 2 runs (6 atoms): 34 s (1,512 k-points) and 79 s (3,328 k-points) on 16 vCPUs (AMD EPYC).", "Our DFT code, r²SCAN single point (6 atoms, 720 k-points): 73 s on 4 vCPUs (AMD EPYC).", "Together these used 35 vCPU-minutes."]}}